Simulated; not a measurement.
{"formula": "Cu4O(PO4)2", "space_group": "P-1", "property": "dielectric response", "method": {"name": "r²SCAN finite displacements for the vibrations and the Born charges, by forces and Berry phases, and HSE06 perturbation theory for the electronic permittivity, at 0 K, in its magnetic order", "program": "dft", "known_error": "In our tests of this method on magnetic insulators in which HSE06 gave a value, most of them with a U, the electronic permittivity was typically 5% from the measured one (12 crystals, whose mean errors reached 10%), and the static one typically 7% (15, many measured at room temperature, whose mean errors reached 21%)."}, "notes": ["Perturbation theory here doesn't take r²SCAN with spin, so the electronic permittivity is HSE06's, on the same structure.", "The indices and the reflectance, at normal incidence, hold well below the gap and above the vibrations, and the polarisability is by Clausius and Mossotti's relation. A single permittivity is a mean over directions, and the single index and the reflectance follow from the mean electronic permittivity. The principal indices are listed lowest first, and the birefringence is their spread.", "Tensors have x along a and y in the plane of a and b, and a Born tensor is that of the atom at its site's listed position, with a row for each direction of the field. An element's sites are numbered in the structure's order.", "The listed frequencies are harmonic, at Γ and transverse, with each degenerate set given once. Stability away from Γ wasn't calculated.", "The remaining notes are on the crystal's structure and ground state.", "r²SCAN can choose the wrong magnetic order, or give one to a crystal that really has none."], "caution": "Some of these results are doubtful; see the notes after them.", "structure": {"cell": {"a": 6.252, "b": 7.567, "c": 8.038, "alpha": 99.77, "beta": 112.16, "gamma": 97.9}, "sites": [["Cu", "2i", 0.0898, 0.3778, 0.2393], ["Cu", "2i", 0.1494, 0.8815, 0.5876], ["Cu", "2i", 0.3434, 0.8253, 0.0635], ["Cu", "2i", 0.3876, 0.6076, 0.7601], ["P", "2i", 0.1281, 0.239, 0.8481], ["P", "2i", 0.5003, 0.284, 0.5777], ["O", "2i", 0.0131, 0.0856, 0.6656], ["O", "2i", 0.0203, 0.7735, 0.0372], ["O", "2i", 0.1488, 0.4296, 0.8065], ["O", "2i", 0.2016, 0.776, 0.7971], ["O", "2i", 0.2476, 0.2925, 0.4628], ["O", "2i", 0.3488, 0.7199, 0.537], ["O", "2i", 0.3715, 0.2078, 0.9704], ["O", "2i", 0.383, 0.5312, 0.2641], ["O", "2i", 0.4914, 0.8756, 0.328]], "relaxed_in": "r²SCAN", "starting_structure": "a measured one from the Crystallography Open Database"}, "values": {"static_permittivity": null, "electronic_permittivity": 3.37, "ionic_permittivity": null, "refractive_index": 1.84, "principal_refractive_indices": [1.763, 1.866, 1.879], "birefringence": 0.116, "reflectance_below_the_gap": 0.087, "electronic_polarisability_Å3_per_formula_unit": 17.9, "static_permittivity_tensor": null, "electronic_permittivity_tensor": [[3.53, -0.04, -0.02], [-0.04, 3.15, -0.11], [-0.02, -0.11, 3.45]], "born_charges_e": [{"site": "Cu1", "mean": 2.07, "tensor": [[2.47, 0.17, 0.39], [0.06, 1.68, 0], [0.39, 0.11, 2.07]]}, {"site": "Cu2", "mean": 2.28, "tensor": [[2.09, -0.16, 0.04], [-0.23, 2.52, -0.08], [0.04, -0.21, 2.22]]}, {"site": "Cu3", "mean": 1.94, "tensor": [[2.29, 0.08, 0.05], [0.07, 1.18, -0.23], [0.06, -0.24, 2.35]]}, {"site": "Cu4", "mean": 2.01, "tensor": [[2.28, -0.24, -0.26], [-0.09, 1.8, -0.05], [-0.27, 0.1, 1.94]]}, {"site": "P1", "mean": 4.24, "tensor": [[4.16, -0.2, -0.27], [-0.05, 3.96, 0.21], [-0.26, 0.05, 4.58]]}, {"site": "P2", "mean": 3.99, "tensor": [[4.03, 0.19, -0.38], [-0.09, 3.74, 0.29], [-0.25, -1.01, 4.21]]}, {"site": "O1", "mean": -2.05, "tensor": [[-1.17, 0.26, 0.01], [0.44, -2.0, -0.74], [-0.04, -0.57, -2.98]]}, {"site": "O2", "mean": -1.96, "tensor": [[-2.86, -0.35, 0.95], [-0.23, -1.06, 0.02], [0.87, 0.09, -1.96]]}, {"site": "O3", "mean": -1.91, "tensor": [[-1.56, -0.07, 0.05], [-0.03, -2.91, 0.25], [0.04, 0.36, -1.25]]}, {"site": "O4", "mean": -1.22, "tensor": [[-1.32, -0.04, -0.05], [-0.04, -1.07, 0.2], [-0.07, 0.1, -1.29]]}, {"site": "O5", "mean": -1.79, "tensor": [[-2.15, 0.17, -0.65], [0.14, -1.23, 0.14], [-0.85, 0.36, -2.0]]}, {"site": "O6", "mean": -1.89, "tensor": [[-2.44, 0.04, 0.98], [0.01, -1.27, 0.09], [1.07, 0.29, -1.96]]}, {"site": "O7", "mean": -1.94, "tensor": [[-2.59, 0.43, -0.88], [0.27, -1.29, 0.1], [-0.8, 0.03, -1.95]]}, {"site": "O8", "mean": -1.85, "tensor": [[-2.04, -0.02, -0.01], [0.01, -1.98, -0.7], [0.03, -0.53, -1.55]]}, {"site": "O9", "mean": -1.91, "tensor": [[-1.18, -0.26, 0.02], [-0.24, -2.09, 0.51], [0.04, 1.07, -2.45]]}], "infrared_active_frequencies_cm-1": [42, 94, 115, 129, 145, 150, 162, 170, 177, 184, 198, 210, 216, 246, 263, 280, 297, 316, 341, 371, 388, 408, 427, 465, 479, 494, 521, 550, 566, 575, 583, 592, 602, 628, 890, 936, 968, 978, 1006, 1037, 1065, 1095], "permittivity_that_each_adds": null, "other_optical_frequencies_cm-1": [48, 66, 80, 94, 101, 109, 127, 142, 146, 157, 163, 179, 197, 201, 207, 232, 246, 259, 275, 302, 307, 349, 372, 377, 407, 420, 450, 476, 484, 543, 553, 570, 579, 588, 599, 611, 625, 882, 960, 969, 993, 1013, 1024, 1035, 1092], "highest_polar_longitudinal_frequency_cm-1": 1178}, "ground_state": {"method": "r²SCAN", "program": "dft", "energy_above_hull_meV_per_atom": 11, "magnetic_order": "antiferromagnetic"}, "notes_on_the_results": {"notes": ["The static permittivity is too unsure to count as a result. A polar vibration, at 42 cm⁻¹, is too near zero to tell whether the crystal would distort, since for such a vibration a real frequency under 60 cm⁻¹ can't be told from an imaginary one. As calculated, the static permittivity would be principal values of 7.67, 11.2 and 14.9, with a mean of 11.2. The polar vibrations' mean frequency, weighted by what each adds and taken over inverse squares, is only roughly 69 cm⁻¹.", "The lowest optical vibration's kinetic energy is 84% Cu and 14% O, and the highest one's 59% O and 41% P.", "Where the gap without exact exchange is narrow or closed, as it is here, HSE06's electronic permittivity can be far off.", "The structure's symmetry forbids piezoelectricity.", "For comparison, the crystal was relaxed again and calculated wholly in PBEsol, with a U of 7 eV on Cu. Its volume there is 0.2% larger. Its gap on the k-mesh is then 1.88 eV. That gives a mean electronic permittivity of 4.30 and a static one of 10.5, with the lowest vibration at 63 cm⁻¹. That relaxation, and any run in PBEsol with phonons or Berry phases, count in this record's times, but not in its values.", "The remaining notes are on the crystal's structure and ground state.", "Without a U, the gap in r²SCAN of a compound with moments on an open d shell can be several times too narrow."]}, "run_times": {"this_property": ["r²SCAN finite-difference Γ-point phonons with their ground state (60 atoms, 40 k-points, spin-polarised): 2.5 h on 16 vCPUs (Intel Xeon).", "r²SCAN single point with Berry-phase polarisation, 91 runs (60 atoms, 75 k-points, spin-polarised): 1.8 to 7.7 min each on 16 vCPUs, summing to 5.8 h.", "HSE06 single point (60 atoms, 18 k-points, spin-polarised): 1.9 min on 16 vCPUs (AMD EPYC).", "HSE06 DFPT permittivity and Born charges with their ground state (60 atoms, 18 k-points, further k-points of its own for the field's response, spin-polarised): 1.9 h on 32 vCPUs (Intel Xeon).", "PBEsol+U single point, 3 runs (60 atoms, spin-polarised): from 14 s (18 k-points) to 1.9 min (72 k-points) on 16 vCPUs, summing to 2.5 min.", "PBEsol+U search for the lowest filling of the orbitals (60 atoms, 6 k-points, spin-polarised, light settings): 25 s on 16 vCPUs (Intel Xeon).", "PBEsol+U relaxation (60 atoms, 18 k-points, spin-polarised, 6 steps): 2.1 min on 16 vCPUs (Intel Xeon).", "PBEsol+U single point with band energies, 3 runs (60 atoms, 72 k-points, spin-polarised): from 78 s (bands at 15 k-points) to 1.7 min (bands at 93 k-points) on 16 vCPUs, summing to 4.6 min.", "PBEsol+U DFPT Γ-point phonons, permittivity and Born charges with their ground state (60 atoms, 24 k-points, further k-points of its own for the field's response, spin-polarised): 43 min on 16 vCPUs (Intel Xeon).", "Together these used 210 vCPU-hours."]}}